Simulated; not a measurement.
{"material": "amorphous SiO₂/largely crystalline HfO₂ with an oxide layer of 50% Mo and 50% Tm", "family": "dipole layers between amorphous silica and largely crystalline hafnia", "design": {"dopant": "Mo", "codopant": "Tm", "share": 50}, "added_cations_1e14_per_cm2": {"Mo": 3.63, "Tm": 3.63}, "method": "Learned potentials made this structure. NEP89 quenched the two films, and PET-MAD relaxed them, and then, with every mass set to 25 u, melted the middle of the stack at 5000 K, held it at 3200 K for 4.5 ps, cooled it to 1400 K in 9 ps and then to 100 K, and relaxed it. r²SCAN in our DFT code at 500 eV (PAW, Γ point, dipole correction) then relaxed it for up to 12 steps, towards 0.12 eV/Å. Atoms tagged 0 stayed where the potentials put them, and those tagged 2 moved as one body. The undoped stacks' and crystalline oxides' values were calculated beforehand in our DFT code, with the same PAW files. A threshold shift is the vacuum step of a blank, which is the same stack with a layer of HfO₂, less this stack's. The learned potential is poor for open 4f shells, so it melted Lu in place of Tm, and only the DFT relaxation tells the two apart. There Tm is trivalent, with its 4f electrons held in the core, so their levels are left out of the gap.", "check_against_measurements": "This method missed its check: for six elements, differences between mean shifts were 0.32 V off, where 0.25 was allowed and predicting no change gives 0.44. That supports a large change's direction, and not its size. The other quantities are unchecked. No measured shift was compared for Mo. No measured shift was compared for Tm.", "limits": "There is no silicon channel, gate metal or fixed charge, and the layer was put at the interface by hand. The potentials have no explicit long-range electrostatics. PET-MAD's energies favour large dipoles more than r²SCAN's do, so it probably exaggerates differences between layers. The slab's free faces can set its gap. The melt's height is fixed by an assumed volume for each oxide, which the added thickness mostly repeats.", "note": "This is one small glass. Its step scatters from glass to glass by 0.6 to 1.2 V, depending on the layer, so only the mean of many is a prediction. A state's shares are as our DFT code divides it among the atoms, and another division would give other shares.", "caution": "Some of these results are doubtful; see the notes after them.", "zero_of_the_shifts": "The blank only adds HfO₂ to HfO₂, which should shift nothing, yet its vacuum step lies 0.26 ± 0.05 V from that of the stack with no layer, for an unknown cause. So the zero of these shifts is unsure by about that much, and those from the blank were mostly more negative than the measured ones. This layer's mean shift is negative from the blank and positive from the stack with no layer, so the calculation doesn't show which way it moves a threshold.", "threshold_shift_of_all_cells_V": {"mean": -0.023, "standard_error": 0.073, "cells": 126, "mean_from_the_stack_with_no_layer": 0.239}, "r2SCAN": {"vacuum_step_hafnia_less_silica_eV": -1.74, "slab_gap_eV": 1.793, "highest_filled_state_shares": {"O": 0.95, "Si": 0.02, "Hf": 0.0, "Mo": 0.0, "Tm": 0.02}, "lowest_empty_state_shares": {"O": 0.36, "Si": 0.0, "Hf": 0.05, "Mo": 0.59, "Tm": 0.0}, "threshold_shift_V": -0.646, "largest_force_left_eV_per_angstrom": 0.075, "dopants": {"Mo": {"effective_coordination_number": 4.75, "oxygen_bond_angstrom": 1.86, "share_of_its_oxygens_on_Si": 0.0, "share_of_its_oxygens_on_Hf": 0.76}, "Tm": {"effective_coordination_number": 5.53, "oxygen_bond_angstrom": 2.21, "share_of_its_oxygens_on_Si": 0.19, "share_of_its_oxygens_on_Hf": 0.67}}, "Si_O_Si_bridges": 44, "oxygens_on_one_Si": 8, "O_O_bonds": 0}, "structure_from_the_learned_potentials": {"cell_angstrom": [10.5, 10.5, 30.0], "elements": "O Si Si Si O O O Si O O O Si Si O Si O Si Si Si O Si O O Si O O O Si Si O O O O O Si O O Si O O Si O O O O Si O O Si O O O O Si O Si O O O Si Si O O Si O O O O O O O O Hf O O Hf O O O O Hf O O Hf Hf O Hf O O O Hf O Hf O O O O O Hf O Hf O O O Hf O O Hf O O Hf Hf O O Hf O O O O Hf Hf O O O O Hf O Hf O O Hf O O O Hf O O O Hf O Hf O O Hf Mo O Mo O O Tm O Tm O O O O Tm O O O Tm O Mo O O O Mo O O O", "tags": "11100011111001000110111001011001110001011000001100101011000001110010000121212211121221122211111221212111221211112122221122111122221211222222112111111111111111111111111111", "positions_angstrom": [[3.873, 6.074, 10.625], [4.637, 4.76, 11.136], [6.579, 7.18, 9.212], [1.159, 3.825, 6.03], [6.919, 7.622, 6.046], [6.469, 1.469, 6.267], [10.334, 4.086, 9.983], [9.358, 3.492, 11.192], [9.324, 2.696, 14.951], [7.079, 0.396, 11.093], [3.266, 8.561, 10.974], [8.874, 3.632, 6.356], [10.361, 4.846, 8.531], [5.542, 2.094, 12.57], [3.841, 4.795, 5.834], [1.033, 4.197, 7.617], [7.846, 0.888, 6.945], [8.161, 1.072, 10.057], [3.296, 10.001, 10.251], [4.77, 3.497, 5.435], [7.578, 5.889, 11.541], [9.713, 0.596, 10.224], [3.162, 10.498, 15.018], [8.081, 8.376, 6.93], [1.217, 0.791, 8.267], [8.714, 4.797, 11.898], [1.856, 8.238, 7.448], [5.696, 0.567, 11.966], [0.496, 10.479, 9.47], [8.982, 2.022, 6.649], [10.392, 9.069, 8.9], [6.129, 5.06, 11.664], [5.703, 7.912, 10.372], [7.771, 7.243, 12.36], [2.26, 1.358, 7.164], [3.602, 4.779, 7.433], [3.718, 9.927, 8.657], [9.779, 1.658, 13.785], [2.317, 4.683, 5.242], [8.194, 2.654, 10.391], [4.379, 2.86, 13.374], [7.567, 8.204, 8.489], [1.594, 2.268, 6.015], [10.159, 4.002, 5.404], [4.715, 6.122, 5.512], [6.066, 3.047, 6.318], [4.634, 7.203, 12.813], [4.411, 0.41, 10.981], [0.318, 7.854, 7.923], [0.245, 6.421, 8.697], [1.75, 10.436, 10.501], [8.157, 9.908, 6.388], [3.022, 2.041, 13.462], [4.162, 3.597, 8.376], [9.99, 2.553, 12.36], [4.399, 7.479, 11.256], [7.372, 3.883, 5.794], [3.384, 2.216, 7.976], [7.768, 0.681, 8.53], [3.17, 9.232, 7.281], [5.41, 7.195, 6.522], [4.277, 3.693, 9.986], [7.554, 6.105, 9.908], [2.282, 1.32, 14.74], [5.585, 6.609, 8.037], [2.811, 0.039, 6.388], [3.966, 4.298, 12.597], [9.612, 7.793, 6.802], [8.996, 4.578, 7.678], [4.389, 8.449, 6.59], [5.712, 3.369, 7.89], [5.748, 10.003, 13.199], [4.226, 0.013, 24.33], [9.729, 7.063, 19.074], [5.698, 0.014, 22.945], [3.226, 10.465, 20.645], [2.933, 8.771, 24.702], [8.218, 7.013, 22.75], [5.351, 2.042, 17.546], [1.915, 1.706, 21.038], [0.344, 5.303, 19.365], [8.222, 3.514, 22.752], [7.335, 8.047, 17.414], [4.226, 3.514, 24.332], [6.81, 5.267, 23.236], [9.237, 4.029, 18.787], [0.459, 8.682, 19.423], [5.693, 7.015, 22.942], [0.127, 1.764, 24.753], [0.126, 8.765, 24.755], [3.937, 3.416, 16.723], [0.094, 1.922, 17.705], [8.294, 3.591, 20.573], [2.455, 2.34, 16.043], [1.774, 5.256, 21.021], [2.973, 0.015, 22.744], [5.374, 8.763, 24.758], [9.552, 5.271, 20.938], [9.478, 3.514, 24.333], [4.288, 8.717, 20.706], [1.56, 5.268, 23.231], [0.89, 6.594, 14.778], [3.94, 4.014, 18.686], [7.105, 8.923, 21.034], [1.563, 1.766, 23.229], [0.442, 7.017, 22.94], [4.352, 6.851, 18.866], [6.813, 1.764, 23.238], [1.371, 3.364, 19.29], [7.161, 1.707, 21.05], [4.391, 5.786, 14.289], [8.389, 7.034, 20.68], [5.698, 3.515, 22.945], [7.025, 5.14, 21.103], [1.562, 8.766, 23.228], [0.447, 0.016, 22.939], [0.124, 5.266, 24.755], [5.371, 5.265, 24.758], [0.529, 5.42, 17.186], [3.04, 3.595, 20.557], [9.476, 7.015, 24.332], [8.224, 0.008, 22.752], [4.598, 0.131, 19.128], [6.223, 5.95, 14.769], [4.32, 5.249, 20.908], [4.584, 9.108, 15.026], [2.971, 3.516, 22.748], [9.481, 0.012, 24.331], [8.184, 5.267, 24.706], [8.187, 1.766, 24.707], [8.387, 10.443, 20.659], [2.931, 5.27, 24.702], [1.792, 0.077, 19.104], [4.482, 1.995, 20.57], [6.811, 8.765, 23.235], [2.966, 7.024, 22.746], [0.445, 3.517, 22.94], [2.934, 1.767, 24.701], [4.223, 7.016, 24.331], [5.374, 1.764, 24.758], [3.208, 6.996, 20.631], [9.614, 8.727, 20.948], [8.184, 8.764, 24.708], [5.692, 5.297, 19.388], [0.572, 1.532, 19.322], [0.838, 8.18, 17.075], [5.806, 1.597, 19.228], [8.746, 5.72, 16.23], [6.284, 5.645, 17.284], [7.801, 9.012, 13.538], [8.868, 0.34, 13.562], [5.685, 8.693, 18.914], [3.542, 5.289, 16.172], [1.792, 8.818, 21.032], [9.728, 1.901, 20.548], [1.805, 7.013, 19.133], [3.025, 7.172, 17.159], [9.846, 10.404, 19.146], [4.489, 8.797, 17.012], [6.828, 6.938, 19.498], [9.702, 3.728, 16.678], [3.499, 7.484, 15.016], [7.181, 6.792, 16.213], [0.769, 1.108, 14.292], [7.078, 0.302, 18.977], [6.62, 3.389, 19.268], [10.388, 6.988, 16.069], [6.496, 8.376, 15.12], [4.8, 3.513, 14.8], [9.049, 7.922, 15.271]]}, "structure_after_r2SCAN": {"cell_angstrom": [10.5, 10.5, 30.0], "elements": "O Si Si Si O O O Si O O O Si Si O Si O Si Si Si O Si O O Si O O O Si Si O O O O O Si O O Si O O Si O O O O Si O O Si O O O O Si O Si O O O Si Si O O Si O O O O O O O O Hf O O Hf O O O O Hf O O Hf Hf O Hf O O O Hf O Hf O O O O O Hf O Hf O O O Hf O O Hf O O Hf Hf O O Hf O O O O Hf Hf O O O O Hf O Hf O O Hf O O O Hf O O O Hf O Hf O O Hf Mo O Mo O O Tm O Tm O O O O Tm O O O Tm O Mo O O O Mo O O O", "tags": "11100011111001000110111001011001110001011000001100101011000001110010000121212211121221122211111221212111221211112122221122111122221211222222112111111111111111111111111111", "positions_angstrom": [[3.856, 6.133, 10.692], [4.602, 4.785, 11.112], [6.582, 7.172, 9.196], [1.159, 3.825, 6.03], [6.919, 7.622, 6.046], [6.469, 1.469, 6.267], [10.33, 4.105, 9.976], [9.345, 3.49, 11.142], [9.29, 2.653, 14.758], [7.092, 0.354, 11.035], [3.305, 8.625, 11.004], [8.874, 3.632, 6.356], [10.361, 4.846, 8.531], [5.598, 2.112, 12.444], [3.841, 4.795, 5.834], [1.033, 4.197, 7.617], [7.846, 0.888, 6.945], [8.174, 1.068, 10.037], [3.289, 10.034, 10.233], [4.77, 3.497, 5.435], [7.548, 5.848, 11.517], [9.719, 0.603, 10.214], [3.068, 10.265, 14.656], [8.081, 8.376, 6.93], [1.217, 0.791, 8.267], [8.66, 4.746, 11.89], [1.856, 8.238, 7.448], [5.697, 0.58, 11.855], [0.496, 10.479, 9.463], [8.982, 2.022, 6.649], [10.392, 9.069, 8.9], [6.068, 5.084, 11.706], [5.724, 7.928, 10.354], [7.773, 7.213, 12.287], [2.26, 1.358, 7.164], [3.602, 4.779, 7.433], [3.718, 9.927, 8.657], [9.792, 1.631, 13.616], [2.317, 4.683, 5.242], [8.177, 2.65, 10.356], [4.379, 2.791, 13.233], [7.567, 8.204, 8.489], [1.594, 2.268, 6.015], [10.159, 4.002, 5.404], [4.715, 6.122, 5.512], [6.066, 3.047, 6.318], [4.683, 7.353, 12.84], [4.4, 0.494, 10.89], [0.318, 7.854, 7.923], [0.245, 6.421, 8.697], [1.742, 10.437, 10.5], [8.157, 9.908, 6.388], [3.055, 1.925, 13.282], [4.162, 3.597, 8.376], [10.059, 2.551, 12.242], [4.437, 7.543, 11.267], [7.372, 3.883, 5.794], [3.384, 2.216, 7.976], [7.768, 0.681, 8.53], [3.17, 9.232, 7.281], [5.41, 7.195, 6.522], [4.254, 3.728, 9.971], [7.499, 6.04, 9.883], [2.289, 1.157, 14.518], [5.585, 6.609, 8.037], [2.811, 0.039, 6.388], [3.888, 4.237, 12.51], [9.612, 7.793, 6.802], [8.996, 4.578, 7.678], [4.389, 8.449, 6.59], [5.712, 3.369, 7.89], [5.701, 9.995, 13.054], [4.152, 0.031, 24.039], [9.618, 7.064, 18.785], [5.624, 0.032, 22.654], [3.148, 10.487, 20.34], [2.859, 8.788, 24.412], [8.144, 7.03, 22.46], [5.44, 2.036, 17.281], [1.816, 1.713, 20.75], [0.261, 5.326, 19.12], [8.148, 3.531, 22.461], [7.264, 8.086, 17.209], [4.152, 3.532, 24.042], [6.736, 5.284, 22.946], [9.146, 4.042, 18.532], [0.361, 8.693, 19.122], [5.619, 7.032, 22.652], [0.053, 1.781, 24.462], [0.052, 8.783, 24.465], [3.933, 3.267, 16.534], [0.051, 1.961, 17.426], [8.216, 3.601, 20.296], [2.537, 2.095, 15.86], [1.694, 5.267, 20.749], [2.899, 0.032, 22.454], [5.3, 8.78, 24.468], [9.476, 5.286, 20.676], [9.404, 3.531, 24.043], [4.186, 8.74, 20.371], [1.486, 5.286, 22.94], [0.703, 6.603, 14.467], [3.896, 3.913, 18.473], [7.036, 8.93, 20.796], [1.489, 1.783, 22.939], [0.368, 7.035, 22.65], [4.22, 6.81, 18.594], [6.739, 1.782, 22.948], [1.285, 3.386, 19.035], [7.065, 1.705, 20.761], [4.31, 5.657, 14.172], [8.279, 7.05, 20.387], [5.624, 3.532, 22.655], [6.961, 5.173, 20.821], [1.488, 8.784, 22.938], [0.373, 0.033, 22.649], [0.051, 5.283, 24.465], [5.297, 5.283, 24.468], [0.486, 5.449, 16.922], [2.966, 3.592, 20.293], [9.402, 7.032, 24.042], [8.15, 0.026, 22.462], [4.477, 0.177, 18.778], [6.118, 5.904, 14.652], [4.229, 5.255, 20.656], [4.467, 8.866, 14.608], [2.897, 3.534, 22.458], [9.407, 0.029, 24.041], [8.11, 5.284, 24.416], [8.113, 1.784, 24.417], [8.308, 10.435, 20.371], [2.857, 5.288, 24.411], [1.706, 0.111, 18.801], [4.403, 1.948, 20.362], [6.738, 8.782, 22.945], [2.892, 7.041, 22.456], [0.372, 3.534, 22.65], [2.86, 1.785, 24.411], [4.149, 7.034, 24.04], [5.301, 1.782, 24.468], [3.117, 7.005, 20.349], [9.529, 8.73, 20.647], [8.11, 8.781, 24.418], [5.608, 5.31, 19.132], [0.49, 1.549, 19.043], [0.766, 8.189, 16.812], [5.743, 1.587, 19.004], [8.679, 5.743, 15.974], [6.257, 5.68, 17.111], [7.781, 9.033, 13.372], [8.855, 0.353, 13.36], [5.522, 8.701, 18.53], [3.498, 5.141, 16.006], [1.698, 8.844, 20.74], [9.636, 1.904, 20.273], [1.683, 7.007, 18.889], [2.877, 7.061, 16.897], [9.762, 10.422, 18.859], [4.38, 8.64, 16.652], [6.669, 6.994, 19.276], [9.597, 3.772, 16.434], [3.279, 7.274, 14.781], [7.118, 6.833, 16.003], [0.758, 1.055, 14.112], [6.982, 0.267, 18.736], [6.529, 3.399, 19.051], [10.292, 7.0, 15.818], [6.429, 8.341, 14.901], [4.812, 3.414, 14.657], [8.932, 7.979, 15.091]]}, "notes_on_the_results": {"known_limit": "Where our DFT code holds a lanthanide's 4f shell in the core, it uses pslibrary's PAW files with an added f projector. That projector was set by agreement with VASP, so a repeat in VASP isn't wholly independent. "}, "run_times": ["melt and quench of 2 cells with the learned potential PET-MAD, 64 runs (170 atoms): 2,460 to 6,256 s each on 4 vCPUs (AMD EPYC, Intel Xeon).", "r²SCAN relaxation in our DFT code, 127 runs (170 atoms): 142 to 1,276 s each on 16 vCPUs (AMD EPYC, Intel Xeon).", "HSE06 single point in our DFT code, 4 runs (170 atoms): 620 to 1,234 s each on 16 vCPUs (AMD EPYC, Intel Xeon)."]}